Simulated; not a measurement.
{"formula": "Y2Ag3BiSe6", "space_group": "C2/m", "property": "relaxed structure and formation energy", "method": {"name": "r²SCAN", "program": "dft", "known_error": "On compounds other than oxides and halides in our tests, it missed measured formation enthalpies by 0.06 eV per atom and volumes by 1.6% on average. Its competing phases and elements may have used any of our builds. Put on one zero, their energies agreed within 0.13 meV per atom in nine of ten, but about one magnetic run in fifty ended in another state."}, "notes": ["A learned potential took the relaxation's first steps, and DFT finished it. No distortion of lower symmetry was looked for, except any that an order of spins or orbitals brings, so the crystal may be unstable against one.", "The values with spin–orbit coupling rest on a further run, with no atom moved. All the others leave it out. In our tests on four compounds of Pb, formation energies lay 0.12 eV per atom below measured enthalpies on average without the coupling, and 0.03 below with it.", "The hull is built from a list of measured and predicted phases of these elements, in the same method. Most of those were relaxed by a learned potential and then loosely by DFT, which in a few left the potential's cell as it was.", "In our tests the cohesive energies of 22 transition metals missed by 0.4 eV per atom on average, and a compound carries its elements' errors in proportion.", "Without spin–orbit coupling, which lowers free atoms of Tl, Pb, Bi and Po, the cohesive energy is too high.", "A label such as Ag1 counts that element's sites, in the structure's order.", "Our list of phases has no other structure of this formula, so none was compared.", "r²SCAN puts Cu's and Ag's filled d levels too high, so such a compound's gap is typically 0.6 to 1.1 eV too narrow, and can close.", "With spin–orbit coupling a gap in r²SCAN is usually too narrow, so it needn't be nearer the real one than the gap without."], "values": {"formation_energy_eV_per_atom": -1.034, "energy_above_hull_meV_per_atom": 30, "cohesive_energy_eV_per_atom": 3.89, "band_gap_eV": 1.27, "gap_is_direct": false, "least_direct_gap_eV": 1.52, "density_g_per_cm3": 6.71, "volume_Å3_per_atom": 24.41, "magnetic_order": "none", "formation_energy_with_spin_orbit_eV_per_atom": -1.008, "band_gap_with_spin_orbit_eV": 0.97, "least_direct_gap_with_spin_orbit_eV": 1.21, "dimensions_of_bonding": 3, "is_polar": false, "nearest_neighbours_Å": {"Ag–Se": 2.85, "Y–Se": 2.88, "Bi–Se": 2.93}, "neighbours": {"Ag1": "6 Se (4 at 2.86 and 2 at 2.91 Å) [AgSe₆ octahedron, angles 87 to 93°]", "Ag2": "6 Se at 2.85 to 2.97 Å [AgSe₆ octahedron, angles 87 to 93°]", "Y": "6 Se (5 at 2.88 and 1 at 2.90 Å) [YSe₆ octahedron]", "Bi": "6 Se (2 at 2.93 and 4 at 2.94 Å) [BiSe₆ octahedron]", "Se1": "3 Y at 2.88 Å and 3 Ag (2 at 2.88 and 1 at 2.91 Å)", "Se2": "3 Ag (1 at 2.85 and 2 at 2.97 Å), 2 Y at 2.88 Å and 1 Bi at 2.93 Å", "Se3": "3 Ag (2 at 2.86 and 1 at 2.94 Å), 1 Y at 2.90 Å and 2 Bi at 2.94 Å"}, "shortest_distances_of_other_pairs_Å": {"Ag–Y": 3.95}, "lowest_mixture_of_other_formulas": [{"formula": "YAgSe2", "space_group": "P-42_1m", "share_of_atoms": 0.667, "formation_energy_eV_per_atom": -1.434, "structure_is_by_analogy": true}, {"formula": "AgBiSe2", "space_group": "R-3m", "share_of_atoms": 0.333, "formation_energy_eV_per_atom": -0.322, "structure_is_from": "the Materials Project"}], "energy_above_that_mixture_meV_per_atom": 30}, "structure": {"cell": {"a": 17.688, "b": 4.158, "c": 8.105, "beta": 100.75}, "sites": [["Ag", "2a", 0, 0, 0], ["Ag", "4i", 0.3316, 0, 0.6774], ["Y", "4i", 0.3326, 0, 0.1706], ["Bi", "2c", 0, 0, 0.5], ["Se", "4i", 0.1675, 0, 0.0758], ["Se", "4i", 0.1684, 0, 0.5835], ["Se", "4i", 0.4995, 0, 0.2427]], "relaxed_in": "r²SCAN", "before_relaxation": {"source": "a calculated one from the Alexandria database", "space_group": "C2/m", "cell": {"a": 17.824, "b": 4.18, "c": 8.115, "beta": 100.56}, "sites": [["Ag", "2a", 0, 0, 0], ["Ag", "4i", 0.3298, 0, 0.683], ["Y", "4i", 0.3319, 0, 0.1734], ["Bi", "2c", 0, 0, 0.5], ["Se", "4i", 0.1676, 0, 0.0741], ["Se", "4i", 0.168, 0, 0.5792], ["Se", "4i", 0.499, 0, 0.2407]]}}, "notes_on_the_results": {"notes": ["Through its 6 Se, Ag1 shares edges with 6 Ag, 4 Y and 2 Bi, and corners with 2 Y and 4 Bi. Through its 6 Se, Ag2 shares edges with 6 Ag, 4 Y and 2 Bi, and corners with 5 Y and 1 Bi. Through its 6 Se, Y shares edges with 6 Ag, 4 Y and 2 Bi, and corners with 6 Ag. Through its 6 Se, Bi shares edges with 6 Ag, 4 Y and 2 Bi, and corners with 6 Ag.", "The formation energy is relative to fcc Ag, hcp Y (ferromagnetic in r²SCAN, unlike the real metal; the moments lower that metal by about 40 meV per Y atom), rhombohedral Bi and trigonal Se.", "No moments survive from a start with parallel spins.", "The band gap is indirect, from a point near k = (1, 0.2, −0.5) to the zone-boundary point k = (0, 0, 0.5). The least direct gap lies at a point near k = (0.83, 0, −0.54). Here k is in the reciprocal axes of the conventional cell."]}, "run_times": {"relaxation_and_ground_state": ["The learned potential PET-MAD, first guess at the structure, which DFT may not use (12 atoms): 21 s on 4 vCPUs (Intel Xeon).", "r²SCAN single point, 3 runs (12 atoms): from 7 s (25 k-points) to 24 s (150 k-points) on 4 vCPUs (AMD EPYC), summing to 47 s.", "r²SCAN relaxation (12 atoms, 36 k-points, 5 steps): 15 s on 4 vCPUs (AMD EPYC).", "r²SCAN single point with band energies, 2 runs (12 atoms, 36 k-points): 7 s (bands at 56 k-points) and 11 s (bands at 86 k-points) on 16 vCPUs (AMD EPYC).", "r²SCAN single point with band energies (12 atoms, 36 k-points, bands at 22 k-points): 16 s on 4 vCPUs (AMD EPYC).", "r²SCAN+SOC single point with band energies, 2 runs (12 atoms, 25 k-points): 15 s (bands at 13 k-points) and 17 s (with a search for the band edges over many further k-points) on 16 vCPUs (AMD EPYC).", "Together these used 20 vCPU-minutes."]}}